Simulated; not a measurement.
{"step": "SiIOC(CH3)(CHC(CH3)(O))* → acac* + SiI*", "abbreviations": {"acac": "acetylacetonate, C5H7O2"}, "face": "CoSi₂(110)", "about": "Part of a network of reactions for the thermal atomic layer deposition of CoSi2 on itself. The slab was cut from the crystal at rev-vdW-DF2's lattice (a = 5.349 Å), and is 7.6 Å thick, with its lowest 60% of atoms held and Co and Si outermost. In rev-vdW-DF2 its surface energy is 16% above that of the lowest face that was tried, (111), at chemical potentials midway between those of the film's equilibria with its two neighbouring solids. In rev-vdW-DF2's tests of this slab with Cl, CO and an adatom, a finer k-mesh than the energies' moved an energy of adsorption by up to 0.03 eV (1.8%), a wider cell (where the site was the same) by 0.02 eV (1.3%), and more held layers by 0.03 eV (1.8%), where the percentages are of those energies' mean size.", "method": "Plane-wave PAW DFT in our DFT code. rev-vdW-DF2 made the structures and vibrations, from starts that learned potentials proposed, and r²SCAN+rVV10, optB88-vdW and RPBE are single points on those structures. optB88-vdW is close kin to rev-vdW-DF2, so their agreement shows little, and RPBE has no dispersion, so it binds large fragments too weakly. A star marks what is adsorbed. Each fragment is alone in its cell on a clean face, where a film that grows is crowded and rough. Energies are electronic, with no zero-point energy unless they say so. The slab is Co30Si60, with its lowest 54 atoms held, in a cell of 1.21 nm² by 25 Å, with a dipole correction. Its k-mesh is 2×2 shifted for structures and 3×3 shifted for energies, which are extrapolated from a Gaussian smearing of 0.2 eV. Each energy had a search for lower electronic states. rev-vdW-DF2's also tested for a magnet, and the other methods have spin only where it found one. Wavenumbers are with the slab held still, so by the reduced mass the stretch of a bond to one of its atoms is too low, by up to about half where that atom is much the lighter. Reactants and products are each at their lowest found, and apart, from runs that aren't among those timed here. Atoms count as bonded within 1.22 times the sum of their covalent radii plus 0.1 Å, and hollows of different stacking aren't told apart.", "search": "The learned potential PET-MAD began 18 scans and 40 guesses with the bonds half made, and refined the lowest, which it also tried at 24 other places. Another learned potential climbed from 32 copies of the lowest tops. DFT tried 3 of the lowest paths, and a lower one may exist. Moves between sites and conformers are taken to be faster than the step. One calculator jumped between all these structures, which is the likely cause of any warning on its trajectory's energy.", "known_errors": ["Against 15 barriers of small molecules on Ru, Rh, Ir and NiAl, derived from measurements (three are those of functionals that match molecular beams, one of them RPBE), the mean absolute error was 0.41 eV (46% of the mean size) in rev-vdW-DF2, 0.50 (55%) in r²SCAN+rVV10, 0.35 (39%) in optB88-vdW and 0.16 (18%) in RPBE. On average rev-vdW-DF2 put the 7 from the gas 0.56 eV (77%) too low, the 5 splittings on the surface 0.29 eV (31%) too low and the 3 recombinations 0.28 eV (22%) too high. In rev-vdW-DF2, 29 differences between them of over 0.2 eV (0.87 on average) were 58% off, and 86% had the right sign. So rev-vdW-DF2 missed our pass mark (0.2 eV and 25%, with differences under 50% off and 85% right in sign). RPBE met it. Trends between faces are barely tested. No measured case had a halogen, a precursor or a large ligand, or was on Mo or a silicide.", "A random 162 steps were searched again on PET-MAD alone, about three times as hard and from another seed. In rev-vdW-DF2 its top was over 0.1 eV lower (about 14% of a typical barrier) in 24, and that much higher in 11. Only 10 of the lower ones were converged saddles that lead to the products, and those were at most 0.5 eV lower.", "As a test of the program alone, VASP made r²SCAN+rVV10 single points on the same structures for 1099 steps of smaller fragments without spin. Its barriers differed from our DFT code's by a mean 0.004 eV (0.6% of their mean size), and by at most 0.03."], "outcome": "The top is a saddle that was converged on DFT's forces, with a negative curvature along its mode. DFT relaxations from its two sides gave the structures before and after it. Those could stop at 0.05 eV/Å, so either may be a shelf and no true minimum.", "top_above_the_reactants_eV": {"rev-vdW-DF2": 0.37, "r²SCAN+rVV10": 0.53, "optB88-vdW": 0.31, "RPBE": 0.32, "range": "0.22 eV, 58% of their mean size (0.22 eV without RPBE)"}, "reaction_energy_eV": {"rev-vdW-DF2": -0.22, "r²SCAN+rVV10": -0.28, "optB88-vdW": -0.15, "RPBE": -0.53, "range": "0.38 eV, 129% of their mean size (0.13 eV without RPBE)", "signs": "agree"}, "rates": {"about": "By transition-state theory, at kT/h over the highest in free energy of the top and the two sides, with no tunnelling, diffusion or count of equivalent paths. Where two fragments meet, a constant is per site, and is to be multiplied by both coverages. The adsorbate's atoms vibrate harmonically on a rigid slab, with imaginary modes and those under 50 cm⁻¹ raised to that, which understates the entropy of what is loosely bound.", "°C": [200, 300, 400], "forward": {"rev-vdW-DF2_zero_point_change_to_the_top_eV": -0.01, "rev-vdW-DF2_prefactor_over_the_top_at_300_°C_per_s": "2.6e+12", "log10_rate_constant_per_s": {"rev-vdW-DF2": [8.5, 9.2, 9.7], "r²SCAN+rVV10": [6.8, 7.8, 8.5], "optB88-vdW": [9.2, 9.8, 10.2], "RPBE": [9.1, 9.7, 10.1], "range": [2.4, 2.0, 1.7], "range_without_RPBE": [2.4, 2.0, 1.7]}}, "backward": {"rev-vdW-DF2_zero_point_change_to_the_top_eV": -0.01, "rev-vdW-DF2_prefactor_over_the_top_at_300_°C_per_s": "1.1e+12", "log10_rate_constant_per_s": {"rev-vdW-DF2": [5.9, 7.0, 7.7], "r²SCAN+rVV10": [3.5, 5.0, 6.0], "optB88-vdW": [7.3, 8.1, 8.7], "RPBE": [3.1, 4.6, 5.7], "range": [4.2, 3.5, 3.0], "range_without_RPBE": [3.8, 3.1, 2.7]}}}, "in_rev-vdW-DF2": {"apart": {"SiIOC(CH3)(CHC(CH3)(O))*": "C to 1 Co (×2); O to 1 Si (×2); C to 1 Si; Si to 1 Co and 2 Si", "acac*": "C to 1 Si; O to 1 Si (×2); C to 1 Co (×2)", "SiI*": "Si to 2 Co and 4 Si"}, "along_the_path": {"before": {"eV_against_the_top_on_the_structures_mesh": -0.2, "parting_O14–Si15_Å": 1.82, "bonded": "C to 1 Co (×2); O to 1 Si (×2); C to 1 Si; Si to 1 Co and 2 Si"}, "top": {"eV_against_the_top_on_the_structures_mesh": 0.0, "parting_O14–Si15_Å": 2.52, "bonded": "C to 1 Co (×2); O to 1 Si (×2); C to 1 Si; Si to 1 Co and 3 Si"}, "after": {"eV_against_the_top_on_the_structures_mesh": 0.0, "parting_O14–Si15_Å": 2.8, "bonded": "C to 1 Co (×2); O to 1 Si (×2); C to 1 Si; Si to 1 Co and 2 Si"}}, "at_the_top": {"bonds_to_the_slab_Å": {"C5–Co(s)": [2.1], "O6–Si(s)": [1.72], "C7–Co(s)": [2.12], "C9–Si(s)": [1.92], "O14–Si(s)": [1.73], "Si15–Co(s)": [2.16], "Si15–Si(s)": [2.34, 2.52, 2.87]}, "own_bonds_Å": {"C1–C5": 1.5, "C5–O6": 1.42, "C5–C7": 1.43, "C7–C9": 1.52, "C9–C10": 1.52, "C9–O14": 1.46, "Si15–I16": 2.47}, "bader_charge_e": -2.0, "bader_charges_e": {"C1": 0.04, "C5": 0.37, "O6": -1.29, "C7": -0.13, "C9": -0.14, "C10": 0.02, "O14": -1.29, "Si15": 0.7, "I16": -0.44}, "work_function_eV": {"clean": 5.09, "with_it": 4.72}, "d_band_centre_of_the_bonded_atoms_when_clean_eV": -1.17, "largest_move_of_a_slab_atom_Å": 0.93, "wavenumbers_cm-1": "27 29 75 104 125 144 158 177 187 226 256 260 302 323 334 370 422 426 460 499 586 602 643 788 802 858 903 985 1009 1017 1072 1110 1139 1212 1346 1353 1379 1413 1424 1429 1437 2922 2922 2989 2992 3013 3018 3032", "structure_Å": "C1 0.00 0.00 2.99; H2 -0.82 0.71 3.15; H3 0.89 0.55 2.66; H4 0.24 -0.48 3.95; C5 -0.38 -1.07 2.01; O6 0.73 -1.91 1.72; C7 -1.73 -1.53 1.92; H8 -2.46 -0.94 2.48; C9 -2.14 -2.96 1.63; C10 -1.68 -3.95 2.69; H11 -1.94 -4.98 2.40; H12 -0.59 -3.89 2.83; H13 -2.17 -3.72 3.65; O14 -3.58 -3.11 1.46; Si15 -5.86 -2.04 1.35; I16 -6.19 -1.92 3.80; Co(s) -1.14 -0.62 0.10; Si(s) 0.76 -2.21 0.03; Si(s) -1.49 -3.06 -0.18; Si(s) -4.14 -3.93 0.04; Co(s) -6.30 -3.52 -0.16; Si(s) -5.36 -0.06 0.21; Si(s) -7.84 -1.38 -0.06"}}, "doubts": ["Some of these results are doubtful; see the notes after them."], "notes_on_the_results": {"doubts": ["On a rigid slab the saddle has no imaginary mode, so its lowest one is left out of the rates.", "The top moves an atom of the slab by 0.93 Å, so it doesn't simply lie on the face as that was cut."]}, "run_times": ["a search for a fragment's poses with the learned potential PET-MAD (106 atoms): 2,296 s on 16 vCPUs (Intel Xeon).", "a search for a step's saddles with the learned potential PET-MAD (106 atoms): 2,547 s on 16 vCPUs (AMD EPYC).", "rev-vdW-DF2 search for a saddle and its ends in our DFT code, with the learned potential PET-MAD choosing the steps, 2 runs (106 atoms): 814 to 1,262 s each on 16 vCPUs (AMD EPYC, Intel Xeon).", "rev-vdW-DF2 relaxation of a slab in our DFT code (90 atoms): 25 s on 16 vCPUs (AMD EPYC).", "rev-vdW-DF2 single point on a slab in our DFT code, with a search for lower electronic states, 3 runs (90 to 106 atoms): 59 to 631 s each on 16 vCPUs (AMD EPYC, Intel Xeon).", "r²SCAN+rVV10 single point on a slab in our DFT code, with a search for lower electronic states, 2 runs (90 to 106 atoms): 132 to 353 s each on 16 vCPUs (AMD EPYC, Intel Xeon).", "optB88-vdW single point on a slab in our DFT code, with a search for lower electronic states, 2 runs (90 to 106 atoms): 74 to 154 s each on 16 vCPUs (AMD EPYC, Intel Xeon).", "RPBE single point on a slab in our DFT code, with a search for lower electronic states, 2 runs (90 to 106 atoms): 38 to 57 s each on 16 vCPUs (AMD EPYC).", "searches for saddles and their ends with a learned potential, and not DFT (106 atoms): 28 s on one shared H100.", "rev-vdW-DF2 force constants of an adsorbate by finite differences in our DFT code, 3 runs (106 atoms): 540 to 2,961 s each on 16 vCPUs (AMD EPYC, Intel Xeon)."]}